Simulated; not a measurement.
{"formula": "P4O8", "space_group": "C2/c", "property": "effective masses", "method": {"name": "r²SCAN+rVV10 without spin–orbit coupling or phonons, as the bare bands' conductivity masses, averaged over each edge's carriers at 300 K", "program": "The DFT code and BoltzTraP2 26.3.1", "known_error": "We have no test on crystals of molecules, whose masses depend strongly on the functional, and whose real carriers often hop as small polarons."}, "notes": ["A carrier's mass is the harmonic mean over directions.", "The distance to the next band is the least at one k-point, among the states within 0.1 eV of the edge.", "Coordinates of k are in the reciprocal axes of the conventional cell.", "The remaining notes are on the crystal's structure and ground state.", "In a crystal of molecules, the gap in r²SCAN+rVV10 was typically 35 to 45% narrower than by G₀W₀ in our tests."], "structure": {"cell": {"a": 9.566, "b": 10.094, "c": 6.623, "beta": 97.73}, "sites": [["P", "8f", 0.0375, 0.1822, 0.04], ["P", "8f", 0.1438, 0.3862, 0.3281], ["O", "4e", 0, 0.115, 0.25], ["O", "4e", 0, 0.4654, 0.25], ["O", "8f", 0.0971, 0.2924, 0.4984], ["O", "8f", 0.1607, 0.2905, 0.1444], ["O", "8f", 0.2383, 0.0271, 0.6055]], "relaxed_in": "r²SCAN+rVV10", "starting_structure": "a calculated one from the Materials Project"}, "values": {"electron_mass_mₑ": 1.8, "electron_masses_by_direction_mₑ": {"along c": 0.71, "normal to the bc plane": 6.0, "along b": 10}, "electron_density_of_states_mass_mₑ": 3.0, "effective_density_of_conduction_states_at_300_K_per_cm3": 1.3e+20, "conduction_bottom_at": "Γ", "distance_to_the_next_conduction_band_eV": 0.26, "hole_mass_mₑ": 2.0, "hole_masses_by_direction_mₑ": {"at 2° from c": 0.79, "along b": 5.6, "at 2° from the normal to the bc plane": 29}, "hole_density_of_states_mass_mₑ": 5.5, "effective_density_of_valence_states_at_300_K_per_cm3": 3.2e+20, "valence_top_at": "near k = (0.68, 0, −0.04)", "distance_to_the_next_valence_band_eV": 0.06}, "ground_state": {"method": "r²SCAN+rVV10", "program": "dft", "energy_above_hull_meV_per_atom": 75, "magnetic_order": "none"}, "notes_on_the_results": {"notes": ["The remaining notes are on the crystal's structure and ground state.", "Another structure of this formula, one built by analogy in space group Pnma, whose strongest bonds, judged by their lengths, form layers, lies 66 meV per atom below the crystal."]}, "run_times": {"this_property": ["r²SCAN+rVV10 single point with band energies, 5 runs (24 atoms, 36 k-points): from 11 s (bands at 55 k-points) to 48 s (bands at 320 k-points) on 16 vCPUs (Intel Xeon), summing to 2.6 min.", "r²SCAN+rVV10 single point with band energies (24 atoms, 36 k-points, bands at 1 k-point): 18 s on 4 vCPUs (Intel Xeon).", "BoltzTraP2, band interpolation and Boltzmann transport (24 atoms, 4 bands, 523 irreducible k-points): 4 s on 4 vCPUs (Intel Xeon).", "Together these used 43 vCPU-minutes."]}}